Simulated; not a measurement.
{"property": "capture of carriers at a defect's level", "host": "α-quartz SiO₂", "formula": "SiO2", "space_group": "P3_221", "defect": "N on a site of O next to Sn on a site of Si", "symbol": "N_O–Sn_Si", "level": "(0/-1)", "series": ["Capture at the levels of N_O–Sn_Si in α-quartz SiO₂", "Capture at the (0/-1) level of N_O in α-quartz SiO₂, alone and with a neighbouring defect", "Capture at the (0/-1) level of Sn_Si in α-quartz SiO₂, alone and with a neighbouring defect"], "method": "Every value is calculated by DFT, and not measured, in our plane-wave PAW DFT code. Each is under its method's name: the screened hybrid HSE06; DD-r²SCAN, which is r²SCAN with a share of 1/ε∞ = 0.417 of unscreened exact exchange; the middle-range hybrid HISS; or plain r²SCAN, whose gap is too narrow. The cell has 144 sites, on r²SCAN's lattice, with one mean-value k-point and smooth cutoffs centred on 510 eV (HSE06 and HISS) and 540 eV (DD-r²SCAN and r²SCAN). Each charge's start came from a search of many sites, shapes and spins in r²SCAN and HSE06, on an earlier build. HSE06 relaxed those starts. To find two states that a downhill path joins, one charge's structure is then given the other charge and relaxed. Each method relaxed both states at those spins, and followed each along the line through the minima, with closed shells kept unpolarised. Lower electronic states were searched for at both minima's structures, and not at the other points. The points take a looser SCF tolerance than the default, which moved a test's energy by under 0.2 meV. Where the carrier leaves its orbital on the defect, the difference of the two curves is extended as a straight line. Levels have Kumagai and Oba's correction (Phys. Rev. B 89, 195205), and count from that method's own band edges. The ions beyond the cell are added, as a second vibration that a point charge displaces, to the relaxation energies, Huang–Rhys factors, light, barriers and cross-sections. Cross-sections follow Alkauskas, Yan and Van de Walle (Phys. Rev. B 90, 075202), on each method's anharmonic curves. All take HSE06's electron–phonon coupling with the bands within 26 meV of the edge, uncorrected for the cell's charge, and a point charge's Sommerfeld factor at HSE06's harmonic mean mass. That analysis is by our own code. There is no spin–orbit coupling, dispersion term, vibrational entropy or narrowing of the gap by vibrations.", "lab_check": {"result": "This kind missed most of the marks that were set before it was compared with measurements. Only its levels passed. The figures are HSE06's, mostly for Si, Ge and GaN, and no gate oxide or silicon nitride was checked.", "levels": "Passed in HSE06 and DD-r²SCAN, and missed in the other two. 55 of 57 were found, and missed by 0.13 eV on average (10% of the gap), and by up to 0.67. DD-r²SCAN's missed by 0.13, HISS's by 0.18 and r²SCAN's by 0.28. Differences within a host missed by 0.14 eV, which is 90% of their mean size, though those over 0.2 eV had the right sign in 93% of pairs. The only three in oxides (Ga₂O₃ and ZnO) were all about 0.4 eV too shallow (34 to 71% of their depth). HSE06's gaps of GaN and AlN are 8% too narrow, and the other hybrids' 5 to 16% too wide. Oxides' gaps may be further off.", "relaxation_energies": "Missed. 20 were too large by 0.17 eV on average (53% of the measured mean), as an offset and not a factor, and the other hybrids' were larger still. In GaN about 0.07 eV of that comes from how the measured ones are defined. Changes within a host were good to 28%, and those over 0.1 eV had the right sign in 96% of pairs. Ten phonon energies were 37% too low, largely as they leave out the ions beyond the cell.", "light": "Missed. All 16 energies were too low, by 0.45 eV on average (17%; DD-r²SCAN's missed by 12% and HISS's by 11%) and by up to 1.3 in ZnO, though changes over 0.2 eV within a host all had the right sign. Ten widths in GaN were within 11% on average, but their order was unreliable.", "cross_sections": "Missed badly. 30 of 44 got a value. The 16 that release under three times their relaxation energy were off by a median factor of 10, and by up to 10⁵. The other 14 were off by a median factor of about 6,000, and by up to 10¹⁰ or more, nearly all too low, as were all 7 at attractive centres.", "barriers": "Missed. The cross-sections' own had a value for only 11, which missed by 0.02 eV on average, or as much as their size. Of the 16 classical barriers on the curves, 8 were under 0.1 eV, and the rest were 0.12 to 2.3 eV. So a high barrier or a small cross-section here doesn't show that the real capture is slow."}, "known_error": "A random sample, of 69 levels of 25 defects, was repeated in HSE06 in a cell about twice as large, at one k-point. In gaps over 2 eV the levels moved by 0.3% of the gap on average, the relaxation energies by 1.5% of their mean and the barriers by 5% of theirs. In narrower gaps those were 1.3%, 7% and 27%, the last mostly in a few cases. Cross-sections typically moved under twofold, but at worst by over 10⁵ (in Ge). By the later, fuller set of those repeats, about one in nine distances between the minima, and one in seven Huang–Rhys factors, moved by 10% or more. Searching 26 crossings in all coordinates changed their barriers by about 20% of their mean, and lowered 5 by over 0.1 eV. In a small cell, VASP's HSE06 repeated 172 sums of the two relaxation energies to 0.3% of their mean in the wider gaps, and to 0.5% in the narrower. In one more it ended in another electronic state, and was 55% higher. A barrier that rests on an extended curve is rough. Searching 61 defects again, with three times the random moves, found a lower state at 7 of their 183 stable charges (4%).", "definitions": "Q is the mass-weighted distance along the straight line from the higher charge's minimum (x = 0) to the lower's (x = 1). A charge's relaxation energy is its energy at the other's structure above its own minimum. Its phonon energy is from the cell's curvature along Q about that minimum, and its Huang–Rhys factor counts the phonons in its relaxation. A barrier on the curves is the least classical energy at which the two states meet, with the carrier at its band's edge. Tunnelling or a crossing off the line can make a real activation energy far lower, and a repulsive centre's field adds to it. Marcus's is (released − λ)²/4λ, for the mean relaxation energy λ, where the two are within twofold. A capture is inverted if it releases more than the final charge's relaxation energy. Light's energies are vertical ones, between the level and that band's edge. They're given where they lie in the gap and both charges keep the carrier on the defect, and don't show that it glows. A width is at half height, for a Gaussian. It takes one vibration along the line for all those in the cell, and so is narrower than they would give wherever soft and stiff ones both take part. A cross-section is for direct capture by many phonons alone, into one final structure, and is the coefficient over √(3kT/m), with the density-of-states mass. It leaves out capture through excited or hydrogen-like states, other vibrations, Auger capture and light, so a real one can be far larger. The carrier is taken to be in its band, though many oxides trap holes by themselves. A host's atom between the sites, with an empty site beside it, has sometimes just swung aside by about 1 Å, with its bonds whole. A small v is a vacancy.", "notes_with_values_in_HSE06_unless_they_name_another_method": ["Some of these results are doubtful; see the notes after them."], "band_gap_eV": {"HSE06": 7.82, "DD-r²SCAN": 10.58, "HISS": 8.97, "r²SCAN": 6.61}, "level_above_valence_band_eV": {"HSE06": 3.63, "DD-r²SCAN": 5.52, "HISS": 4.42, "r²SCAN": 2.77}, "distance_between_the_minima_u½Å": {"HSE06": 2.44, "DD-r²SCAN": 2.42, "HISS": 2.42, "r²SCAN": 2.39}, "longest_move_of_an_atom_Å": {"HSE06": 0.19, "DD-r²SCAN": 0.19, "HISS": 0.19, "r²SCAN": 0.2}, "part_of_each_relaxation_energy_from_ions_beyond_the_cell_eV": 0.33, "states": [{"charge": 0, "net_spin_μB": 1, "structure_in_HSE06": "One Sn lies on a 4-fold site of Si, with 3 O at 1.91 to 1.92 Å and 1 N at 1.98 Å. One N lies 0.55 Å from a 2-fold site of O, with 1 Si at 1.72 Å and 1 Sn at 1.98 Å. Those two atoms are 1.98 Å apart.", "relaxation_energy_eV": {"HSE06": 1.2, "DD-r²SCAN": 1.27, "HISS": 1.26, "r²SCAN": 1.14}, "phonon_energy_meV": {"HSE06": 34, "DD-r²SCAN": 36, "HISS": 36, "r²SCAN": 34}, "Huang_Rhys_factor": {"HSE06": 28.0, "DD-r²SCAN": 29.0, "HISS": 29.0, "r²SCAN": 26.0}}, {"charge": -1, "net_spin_μB": 0, "structure_in_HSE06": "One Sn lies on a 4-fold site of Si, with 1 N at 1.89 Å and 3 O at 1.94 to 1.96 Å. One N lies 0.62 Å from a 2-fold site of O, with 1 Si at 1.63 Å and 1 Sn at 1.89 Å. Those two atoms are 1.89 Å apart.", "relaxation_energy_eV": {"HSE06": 1.23, "DD-r²SCAN": 1.28, "HISS": 1.28, "r²SCAN": 1.18}, "phonon_energy_meV": {"HSE06": 37, "DD-r²SCAN": 38, "HISS": 38, "r²SCAN": 36}, "Huang_Rhys_factor": {"HSE06": 27.0, "DD-r²SCAN": 28.0, "HISS": 28.0, "r²SCAN": 26.0}}], "electron_capture": {"reaction": "N_O–Sn_Si(0) + e⁻ → N_O–Sn_Si(-1)", "centre": "neutral", "energy_released_eV": {"HSE06": 4.19, "DD-r²SCAN": 5.06, "HISS": 4.55, "r²SCAN": 3.83}, "barrier_on_the_curves_eV": {"DD-r²SCAN": "over 2.5"}, "Marcus's_barrier_eV": {"HSE06": 1.83, "DD-r²SCAN": "over 2.5", "HISS": 2.12, "r²SCAN": 1.54}, "emitted_light_eV": {"HSE06": 2.97, "DD-r²SCAN": 3.78, "HISS": 3.27, "r²SCAN": 2.65}, "its_width_at_0_K_eV": {"HSE06": 0.63, "DD-r²SCAN": 0.64, "HISS": 0.64, "r²SCAN": 0.62}, "absorbed_light_that_frees_the_carrier_eV": {"HSE06": 5.39, "DD-r²SCAN": 6.33, "HISS": 5.81, "r²SCAN": 4.97}, "doubts_on_the_cross_section": "In HSE06 the capture releases over three times its relaxation energy, where one vibration gives far too little, and other routes usually take over.", "direct_multiphonon_cross_section_at_300_K_cm²": {"HSE06": "under 1e-24", "DD-r²SCAN": "under 1e-24", "HISS": "under 1e-24", "r²SCAN": "under 1e-24"}, "in_HSE06": {"coupling_eV_per_u½Å": 0.0021, "coupling_taken_at": "N_O–Sn_Si(-1)", "Sommerfeld_factor_at_300_K": 1.0}}, "hole_capture": {"reaction": "N_O–Sn_Si(-1) + h⁺ → N_O–Sn_Si(0)", "centre": "attractive", "energy_released_eV": {"HSE06": 3.63, "DD-r²SCAN": 5.52, "HISS": 4.42, "r²SCAN": 2.77}, "barrier_rests_on_an_extended_curve_in": "r²SCAN", "barrier_on_the_curves_eV": {"DD-r²SCAN": "over 2.5"}, "Marcus's_barrier_eV": {"HSE06": 1.2, "DD-r²SCAN": "over 2.5", "HISS": 1.96, "r²SCAN": 0.56}, "emitted_light_eV": {"HSE06": 2.43, "DD-r²SCAN": 4.25, "HISS": 3.17, "r²SCAN": 1.63}, "its_width_at_0_K_eV": {"HSE06": 0.63, "DD-r²SCAN": 0.65, "HISS": 0.64, "r²SCAN": 0.61}, "absorbed_light_that_frees_the_carrier_eV": {"HSE06": 4.86, "DD-r²SCAN": 6.8, "HISS": 5.7, "r²SCAN": 3.95}, "doubts_on_the_cross_section": "In HSE06 the capture releases over three times its relaxation energy, where one vibration gives far too little, and other routes usually take over. An attractive centre often captures much faster through its hydrogen-like states.", "direct_multiphonon_cross_section_at_300_K_cm²": {"HSE06": 3.6e-22, "DD-r²SCAN": "under 1e-24", "HISS": "under 1e-24", "r²SCAN": 6.2e-18}, "in_HSE06": {"coupling_eV_per_u½Å": 0.016, "coupling_taken_at": "N_O–Sn_Si(0)", "Sommerfeld_factor_at_300_K": 63.0, "coefficient_at_300_K_cm³_per_s": 2.1e-15, "cross_section_cm²": {"150 K": 1.2e-22, "450 K": 1.9e-21}, "its_activation_energy_near_300_K_eV": 0.08}}, "agreement_between_methods": {"the_level_lies": {"in the gap's lower half": "HSE06, HISS and r²SCAN", "in the gap's upper half": "DD-r²SCAN"}, "the_lower_barrier_on_the_curves_is": {"the hole's": "HSE06 and r²SCAN", "neither, within 0.05 eV or both too high": "DD-r²SCAN and HISS"}, "the_electron's_capture_is": {"inverted": "HSE06, DD-r²SCAN, HISS and r²SCAN"}, "the_hole's_capture_is": {"inverted": "HSE06, DD-r²SCAN, HISS and r²SCAN"}, "range_of_λ_among_the_hybrids_as_percent_of_its_mean": 5}, "atoms_in_HSE06": {"orbital_that_takes_the_carrier": "By Löwdin's projections at x = 0.5 and one k-point, which can make like atoms differ, it has 80% on N1 (mostly p), and 0% on the half of the atoms that is furthest from the defect.", "bonds_and_near_distances_that_change_most_Å_from_0_to_-1": ["Sn1–N1 1.979 → 1.892", "Si1–N1 1.717 → 1.634", "O2–Sn1 1.917 → 1.960", "Si1–O4 1.610 → 1.647", "Si1–O5 1.607 → 1.644", "Si1–O6 1.611 → 1.648"], "columns": "atom | place at x = 0, in Å from the defect's middle | move to x = 1, in Å | moments at x = 0 and 1, in μB | Bader charges likewise", "nearest_atoms": ["Sn1 | -0.91 -0.24 -0.32 | 0.13 0.02 0.05 | 0.05 0.00 | 2.50 2.43", "N1 | 0.91 0.24 0.32 | 0.11 -0.07 -0.14 | 0.79 0.00 | -1.32 -1.90", "Si1 | 1.70 -0.63 1.57 | -0.02 0.05 -0.09 | 0.06 0.00 | 3.30 3.28", "O1 | -1.67 1.38 -0.96 | -0.06 -0.05 0.04 | 0.00 0.00 | -1.50 -1.53", "O2 | -0.97 -1.53 -1.74 | -0.06 0.01 0.01 | 0.01 0.00 | -1.49 -1.52", "O3 | -2.02 -0.96 1.07 | 0.00 -0.02 -0.04 | 0.00 0.00 | -1.49 -1.52", "O4 | 3.13 -0.95 0.91 | 0.11 0.07 0.14 | 0.03 0.00 | -1.66 -1.68", "O5 | 1.74 0.40 2.81 | 0.00 -0.04 0.02 | 0.03 0.00 | -1.66 -1.68", "O6 | 0.97 -1.98 2.06 | 0.04 0.01 -0.02 | 0.00 0.00 | -1.68 -1.68"]}, "curves_in_HSE06": {"columns": "x | Q in u½Å | the cell's energy in eV above its own minimum, of N_O–Sn_Si(0) | of N_O–Sn_Si(-1). Brackets mark a point that the curve leaves out, as one charge's electrons are changing their state there or before it, and a dash one that wasn't obtained.", "points": ["-1.81 | -4.42 | 2.594 | 6.221", "-1.32 | -3.22 | 1.394 | 4.377", "-0.85 | -2.08 | 0.594 | 2.893", "-0.41 | -0.99 | 0.136 | 1.717", "0.00 | 0.00 | 0.000 | 0.894", "0.25 | 0.61 | 0.053 | 0.511", "0.50 | 1.22 | 0.213 | 0.231", "0.75 | 1.83 | 0.484 | 0.059", "1.00 | 2.44 | 0.868 | 0.000", "1.39 | 3.38 | 1.686 | 0.146", "1.78 | 4.35 | 2.798 | 0.605", "2.19 | 5.33 | 4.182 | 1.402", "2.61 | 6.36 | (5.721) | 2.598"]}, "host_crystal": {"primitive_cell_Å": ["4.9192 0.0000 0.0000", "-2.4596 4.2602 0.0000", "0.0000 0.0000 5.4160"], "supercell_matrix": [[-2, 1, 0], [-2, -3, 0], [2, 1, 2]], "nearest_image_Å": 13, "means_over_directions_in_r²SCAN": {"optical_permittivity": 2.4, "static_permittivity": 4.5, "mean_longitudinal_optical_phonon_meV": 124}, "masses_of_one_band_and_valley_in_HSE06": {"electron": {"density_of_states": 0.49, "harmonic_mean": 0.49}, "hole": {"density_of_states": 4.2, "harmonic_mean": 3.0}}}, "notes_on_the_results": {"notes_with_values_in_HSE06_unless_they_name_another_method": ["A level that involves a strongly relaxed state can depend on the cell. "]}, "run_times": ["HSE06 relaxation and search for lower electronic states in our DFT code, 3 runs (144 atoms): 19 to 22 s each on one H100.", "HSE06 in our DFT code: both charges' relaxations, the points of both curves, and the searches for lower electronic states (144 atoms): 159 s on one H100.", "HSE06 relaxation of the perfect supercell, and band edges in the primitive cell, in our DFT code (144 atoms): 15 s on one H200.", "HSE06 electron–phonon couplings with the band edges in our DFT code (144 atoms): 141 s on one H100.", "DD-r²SCAN in our DFT code: both charges' relaxations, the points of both curves, and the searches for lower electronic states (144 atoms): 219 s on one H100.", "DD-r²SCAN relaxation of the perfect supercell, and band edges in the primitive cell, in our DFT code (144 atoms): 14 s on one H200.", "HISS in our DFT code: both charges' relaxations, the points of both curves, and the searches for lower electronic states (144 atoms): 250 s on one H100.", "HISS relaxation of the perfect supercell, and band edges in the primitive cell, in our DFT code (144 atoms): 24 s on one H200.", "r²SCAN in our DFT code: both charges' relaxations, the points of both curves, and the searches for lower electronic states (144 atoms): 496 s on 32 vCPUs (AMD EPYC 9755).", "r²SCAN relaxation of the perfect supercell, and band edges in the primitive cell, in our DFT code (144 atoms): 10 s on 32 vCPUs (AMD EPYC)."]}